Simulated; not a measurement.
{"formula": "Ti5TaRh2", "space_group": "I4/mmm", "property": "relaxed structure and formation energy", "method": {"name": "r²SCAN", "program": "dft", "known_error": "On alloys and other crystals with few anions or none in our tests, it missed measured formation enthalpies by 0.05 eV per atom and volumes by 1.5% on average. Its competing phases and elements may have used any of our builds. Put on one zero, their energies agreed within 0.13 meV per atom in nine of ten, but about one magnetic run in fifty ended in another state."}, "notes": ["A learned potential took the relaxation's first steps, and DFT finished it. No distortion of lower symmetry was looked for, except any that an order of spins or orbitals brings, so the crystal may be unstable against one.", "The values with spin–orbit coupling rest on a further run, with no atom moved and the spins started along c. All the others leave it out.", "The hull is built from a list of measured and predicted phases of these elements, in the same method. Most of those were relaxed by a learned potential and then loosely by DFT, which in a few left the potential's cell as it was.", "In our tests the cohesive energies of 22 transition metals missed by 0.4 eV per atom on average, and a compound carries its elements' errors in proportion.", "The states at the Fermi level are averaged over about 0.1 eV.", "A label such as Ti1 counts that element's sites, in the structure's order.", "The formation energy is relative to ω-Ti (lower in r²SCAN than its usual form), bcc Ta and fcc Rh.", "Our list of phases has no other structure of this formula, so none was compared.", "r²SCAN can give a metal moments that are too large, or that the real one lacks, and can choose the wrong order."], "caution": "Some of these results are doubtful; see the notes after them.", "structure": {"cell": {"a": 6.37, "c": 6.211}, "sites": [["Ti", "2a", 0, 0, 0], ["Ti", "8f", 0.25, 0.25, 0.25], ["Ta", "2b", 0, 0, 0.5], ["Rh", "4c", 0, 0.5, 0]], "relaxed_in": "r²SCAN", "before_relaxation": {"source": "a calculated one from the Alexandria database", "space_group": "I4mm", "cell": {"a": 6.416, "c": 6.187}, "sites": [["Ti", "2a", 0, 0, 0], ["Ti", "8c", 0.2463, 0.2463, 0.2757], ["Ta", "2a", 0, 0, 0.545], ["Rh", "4b", 0, 0.5, 0.0257]]}}, "values": {"formation_energy_eV_per_atom": -0.406, "energy_above_hull_meV_per_atom": 95, "cohesive_energy_eV_per_atom": 5.69, "band_gap_eV": 0.0, "states_at_fermi_level_per_eV_per_atom": 0.78, "unenhanced_sommerfeld_coefficient_mJ_per_K2_per_mol_of_atoms": 1.83, "density_g_per_cm3": 8.25, "volume_Å3_per_atom": 15.75, "magnetic_order": "antiferromagnetic", "kind_of_order_is_decided_in_this_method": true, "net_moment_μB_per_formula_unit": 0.0, "formation_energy_with_spin_orbit_eV_per_atom": -0.407, "band_gap_with_spin_orbit_eV": 0.0, "states_at_fermi_level_with_spin_orbit_per_eV_per_atom": 0.77, "dimensions_of_bonding": 3, "is_polar": false, "nearest_neighbours_Å": {"Ti–Rh": 2.74, "Ti–Ta": 2.74, "Ti–Ti": 2.74}, "neighbours": {"Ti1": "8 Ti at 2.74 Å, 2 Ta at 3.11 Å and 4 Rh at 3.18 Å", "Ti2": "2 Ta at 2.74 Å, 8 Ti (2 at 2.74, 2 at 3.11 and 4 at 3.18 Å) and 4 Rh at 2.74 Å", "Ta": "10 Ti (8 at 2.74 and 2 at 3.11 Å) and 4 Rh at 3.18 Å", "Rh": "10 Ti (8 at 2.74 and 2 at 3.18 Å), 2 Rh at 3.11 Å and 2 Ta at 3.18 Å"}, "lowest_mixture_of_other_formulas": [{"formula": "Ti2Rh", "space_group": "I4/mmm", "share_of_atoms": 0.75, "formation_energy_eV_per_atom": -0.667, "structure_is_from": "the Materials Project"}, {"formula": "Ta", "space_group": "P-42_1m", "share_of_atoms": 0.125, "formation_energy_eV_per_atom": -0.01, "lies_below_the_elements_reference": true, "structure_is_from": "the Materials Project"}, {"formula": "Ti", "share_of_atoms": 0.125}], "energy_above_that_mixture_meV_per_atom": 95}, "notes_on_the_results": {"notes": ["The crystal's relaxation began in space group I4mm with 8 atoms in the primitive cell, and ended within 0.03 Å of the higher symmetry of space group I4/mmm.", "In its magnetic order, a distortion strains the crystal by up to 0.5%, which is averaged out in the structure that is given."]}, "run_times": {"relaxation_and_ground_state": ["The learned potential PET-MAD, first guess at the structure, which DFT may not use (8 atoms): 11 s on 4 vCPUs (Intel Xeon).", "r²SCAN single point, 4 runs: from 16 s (8 atoms, 256 k-points, light settings) to 60 s (16 atoms, 128 k-points, spin-polarised, light settings) on 4 vCPUs (Intel Xeon), summing to 2.0 min.", "r²SCAN single point, 6 runs (spin-polarised): from 9 s (16 atoms, 128 k-points, light settings) to 33 s (32 atoms, 64 k-points, light settings) on 16 vCPUs, summing to 2.2 min.", "r²SCAN relaxation, 9 runs (spin-polarised): from 13 s (8 atoms, 7×7×7 k-mesh, 4 steps) to 92 s (16 atoms, 360 k-points, 4 steps) on 16 vCPUs, summing to 5.2 min.", "r²SCAN relaxation (8 atoms, 7×7×7 k-mesh, 6 steps): 36 s on 4 vCPUs (Intel Xeon).", "r²SCAN single point with band energies (16 atoms, 360 k-points, bands at 154 k-points, spin-polarised): 63 s on 16 vCPUs (Intel Xeon).", "r²SCAN single point with density of states (16 atoms, 108 k-points, 864-point k-mesh for the density of states, spin-polarised): 36 s on 16 vCPUs (Intel Xeon).", "r²SCAN+SOC single point with density of states (16 atoms, 108 k-points, 864-point k-mesh for the density of states): 73 s on 16 vCPUs (AMD EPYC).", "Together these used 2.9 vCPU-hours."]}}